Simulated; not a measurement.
{"formula": "ScCrO3", "space_group": "Pnma", "property": "lattice thermal conductivity", "of": {"temperature_K": 300}, "method": {"name": "the phonons' Boltzmann equation with three-phonon, four-phonon and isotope scattering but none by spins, and wave-like tunnelling between branches, on forces from r²SCAN+U", "program": "The DFT code, phono3py 4.13 and FourPhonon 1.3, with our own scripts for the force constants", "known_error": "In our test of r²SCAN near 300 K on 44 crystals that are bonded in three dimensions, it lay typically 13% above single crystals' measured values and 50% above polycrystals', and one in ten was off by a factor of 2. None of those was a metal or a magnet, or held hydrogen."}, "notes": ["The crystal is taken as perfectly ordered, and any mixing of its elements on one kind of site, as in a solid solution, would usually lower the conductivity, and greatly if their masses differ widely.", "The conductivity is a mean over directions, for the perfect lattice as it is at 0 K, whether or not that survives to this temperature.", "The force constants were fitted to the forces in 70 randomly displaced supercells, with Born charges found by perturbation theory with PBEsol+U, on the crystal as relaxed in that, with a U of 2.8 eV on Cr.", "The forces are those of the antiferromagnetic state that was calculated, at 0 K. Heat that the spins carry is left out, and so is their scattering of phonons. That scattering would lower the lattice's part, above all where the spins are disordered. In our test at 300 K, MnF₂, MnO and MnTe, and NiO and Fe₂O₃ with a U, came out at 0.7 to 1.4 times their measured conductivities, but Cr₂O₃ at 3.4 times.", "The strongest bonds set the cubic forces' share, which says little of a loosely held atom.", "The carriers' medians are weighted by the heat that each mode carries, and that of the free path needn't be the product of the other two. These medians follow whichever modes still carry the heat, so more scattering can raise them.", "Branches are counted from the lowest at each wavevector.", "The phonons' mesh has 315 wavevectors, and a listed mode's share of the heat is that of all its equivalent wavevectors together. The modes nearest Γ also stand for the longer waves that the mesh misses, so their shares, and those of the lowest frequencies, depend on the mesh. The four-phonon rates are sampled at random, so the lifetime and share of a mode that is scattered mostly that way can be far off.", "Tunnelling between branches is in the conductivity, and is left out of the shares of the heat and of the medians.", "The grains' walls are taken to scatter every phonon. The values by axis within one grain have the bulk crystal's tunnelling.", "An element's sites are numbered in the order in which the structure lists them.", "The heat capacity and the diffusivity too are the vibrations' alone.", "Wavevectors q are in the reciprocal axes of the conventional cell.", "The remaining notes are on the crystal's structure and ground state.", "In our tests on oxides, the gap in r²SCAN with a U missed measured ones by 0.5 eV on average, and was about as often too wide as too narrow.", "r²SCAN+U can choose the wrong magnetic order, or give one to a crystal that really has none."], "values": {"conductivity_W_per_m_K": 5.9, "conductivity_by_axis_W_per_m_K": {"a": 6.7, "b": 5.7, "c": 5.4}, "isotopically_pure_conductivity_W_per_m_K": 6.0, "conductivity_in_100_nm_grains_W_per_m_K": 4.4, "conductivity_by_axis_within_one_100_nm_grain_W_per_m_K": {"a": 4.8, "b": 4.2, "c": 4.3}, "frequency_below_which_heat_is_carried_in_100_nm_grains_cm-1": {"50%": 122, "90%": 376}, "percent_of_heat_by_the_lowest_three_branches_in_100_nm_grains": 51, "lattice_thermal_diffusivity_mm2_per_s": 1.9, "isochoric_heat_capacity_MJ_per_m3_K": 3.06, "heat_carriers": {"median_free_path_nm": 22, "median_speed_km_per_s": 4.1, "median_lifetime_ps": 4.1, "percent_of_heat_capacity_that_carries_half_the_heat": 0.54}, "frequency_below_which_heat_is_carried_cm-1": {"50%": 92, "90%": 329}, "percent_of_heat_by_frequency_cm-1": {"0 to 50": 14, "50 to 100": 39, "100 to 150": 17, "150 to 200": 6, "200 to 250": 6, "250 to 300": 5, "300 to 350": 5, "350 to 400": 2, "400 to 450": 2, "over 450": 4}, "percent_of_heat_by_branch": {"1": 19, "2": 20, "3": 24, "4": 5, "5": 2, "6": 1, "7 to 60": 29}, "modes_that_carry_the_most_heat": [{"branch": 3, "at": "q = (1/7, 0, 0)", "equivalent_wavevectors": 2, "frequency_cm-1": 86, "speed_km_per_s": 9.5, "lifetime_ps": 16, "percent_of_heat": 6.9}, {"branch": 1, "at": "q = (0, 1/5, 0)", "equivalent_wavevectors": 2, "frequency_cm-1": 38, "speed_km_per_s": 4.2, "lifetime_ps": 47, "percent_of_heat": 4.2}, {"branch": 3, "at": "q = (1/7, 1/5, 0)", "equivalent_wavevectors": 4, "frequency_cm-1": 110, "speed_km_per_s": 8.1, "lifetime_ps": 7.8, "percent_of_heat": 4.2}, {"branch": 2, "at": "q = (1/7, 0, 1/9)", "equivalent_wavevectors": 4, "frequency_cm-1": 56, "speed_km_per_s": 4.8, "lifetime_ps": 21, "percent_of_heat": 3.8}, {"branch": 3, "at": "q = (0, 1/5, 1/9)", "equivalent_wavevectors": 4, "frequency_cm-1": 89, "speed_km_per_s": 7.1, "lifetime_ps": 8.0, "percent_of_heat": 3.2}, {"branch": 3, "at": "q = (0, 1/5, 0)", "equivalent_wavevectors": 2, "frequency_cm-1": 67, "speed_km_per_s": 6.9, "lifetime_ps": 13, "percent_of_heat": 3.2}, {"branch": 2, "at": "q = (1/7, 1/5, 1/9)", "equivalent_wavevectors": 8, "frequency_cm-1": 67, "speed_km_per_s": 4.4, "lifetime_ps": 9.7, "percent_of_heat": 2.7}, {"branch": 3, "at": "q = (0, 0, 1/9)", "equivalent_wavevectors": 2, "frequency_cm-1": 63, "speed_km_per_s": 8.4, "lifetime_ps": 9.9, "percent_of_heat": 2.6}], "heat_capacity_weighted_anharmonic_linewidth_percent_of_frequency": 2.2, "cubic_forces_at_classical_thermal_displacements_percent_of_harmonic": 14, "four_phonon_percent_of_heat_carrying_phonons_scattering": 16, "tunnelling_percent_of_conductivity": 11}, "structure": {"cell": {"a": 5.359, "b": 7.403, "c": 5.026}, "sites": [["Sc", "4c", 0.0718, 0.25, 0.4748], ["Cr", "4a", 0, 0, 0], ["O", "4c", 0.4395, 0.25, 0.6388], ["O", "8d", 0.1911, 0.5701, 0.6847]], "relaxed_in": "r²SCAN+U (U = 1 eV on Cr)", "starting_structure": "a calculated one from the Materials Project"}, "ground_state": {"method": "r²SCAN+U", "program": "dft", "energy_above_hull_meV_per_atom": 23, "magnetic_order": "antiferromagnetic"}, "notes_on_the_results": {"notes": ["The conductivity would be 20% higher without four-phonon scattering, and unchanged in the relaxation-time approximation.", "Our own correction for the longest sound waves, which phono3py's mesh samples poorly, gives 16% of the conductivity.", "Tunnelling isn't calculated again for the mean values without four-phonon scattering, with one isotope of each element and in grains, but is held at 0.66 W/(m K).", "By the fitted force constants, the lowest optical mode at Γ is 99 cm⁻¹, with 51% of its kinetic energy on O (50% on O2), 27% on Sc and 21% on Cr; and the lowest mode of the waves that double the cell, at q = (0, 0, 1/2), is 90 cm⁻¹, moving the atoms mostly along b, with 53% of its kinetic energy on O (49% on O2), 27% on Sc and 20% on Cr.", "A separate calculation of its harmonic spectrum, by frozen waves, found no imaginary mode at its own wavevectors."]}, "run_times": {"this_property": ["Drawing of randomly displaced supercells: 2 s on 4 vCPUs (Intel Xeon).", "r²SCAN+U single point, 74 runs (spin-polarised): from 16 s (60 atoms, 6 k-points) to 85 s (100 atoms, 2×2×2 k-mesh) on 16 vCPUs (AMD EPYC), summing to 44 min.", "PBEsol+U single point (20 atoms, 54 k-points, spin-polarised): 17 s on 4 vCPUs (AMD EPYC).", "PBEsol+U single point (20 atoms, 200 k-points, spin-polarised): 18 s on 16 vCPUs (AMD EPYC).", "PBEsol+U relaxation (20 atoms, 54 k-points, spin-polarised, 6 steps): 12 s on 16 vCPUs (AMD EPYC).", "PBEsol+U single point with band energies, 2 runs (20 atoms, 200 k-points, spin-polarised): 15 s (bands at 22 k-points) and 24 s (bands at 111 k-points) on 16 vCPUs (AMD EPYC).", "PBEsol+U DFPT permittivity and Born charges with their ground state (20 atoms, 72 k-points, 288-point k-mesh for the field's response in a reduced basis, spin-polarised): 4.3 min on 16 vCPUs (AMD EPYC).", "phono3py and FourPhonon, phonon Boltzmann transport with three-phonon scattering and randomly sampled four-phonon processes, after a fit of force constants to given forces (20 atoms, 315 three-phonon q-points): 5.2 min on 16 vCPUs (AMD EPYC).", "Together these used 15 vCPU-hours."]}}